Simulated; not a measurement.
{"formula": "TiMnRuSb", "space_group": "F-43m", "property": "spin–orbit splittings at the band edges", "method": {"name": "r²SCAN with spin–orbit coupling", "program": "dft", "known_error": "In our tests on 11 semiconductors with no atom heavier than tellurium, r²SCAN's split-off energies were typically 5% under the measured ones (in Carrier and Wei, arXiv:cond-mat/0403409), while its gaps are usually too narrow, and its spin splittings have had only one test against measurement (Sakano et al., arXiv:1205.3005)."}, "notes": ["The bands, and so the gap, were made self-consistent with spin–orbit coupling, with no atom moved."], "caution": "The crystal's structure or ground state is in some doubt; see the notes after the results.", "structure": {"cell": {"a": 6.143}, "sites": [["Ti", "4a", 0, 0, 0], ["Mn", "4c", 0.25, 0.25, 0.25], ["Ru", "4d", 0.75, 0.75, 0.75], ["Sb", "4b", 0.5, 0.5, 0.5]], "relaxed_in": "r²SCAN", "starting_structure": "a calculated one from the Open Quantum Materials Database"}, "values": {"r²SCAN_gap_without_the_coupling_eV": 0.42, "r²SCAN_gap_with_the_coupling_eV": 0.4, "valence_top_at": "Γ", "conduction_bottom_at": "X", "valence_split_off_energy_eV": 0.033, "valence_spin_splitting_meV": 0, "valence_spin_splitting_coefficient_α_eV_Å": "under 0.05", "conduction_spin_splitting_meV": 0, "conduction_spin_splitting_coefficient_α_eV_Å": "under 0.05"}, "ground_state": {"method": "r²SCAN", "program": "dft", "energy_above_hull_meV_per_atom": 204, "magnetic_order": "none"}, "notes_on_the_results": {"notes": ["Without the coupling, the valence edge at Γ is a threefold level. With it, the edge there is twofold, counting spins, and a fourfold level lies 33 meV lower, which is the split-off energy. The coupling has the reverse of its sign in p orbitals, so papers often give this energy a minus sign.", "Without the coupling, the conduction edge isn't a threefold level that lies clear of the other bands, so it gets no split-off energy.", "Spins at the valence edge: the band's two branches lie within 1 meV of each other. Near Γ they have no splitting that is linear in k, or one with a coefficient under 0.05 eV Å.", "Spins at the conduction edge: the band's two branches lie within 1 meV of each other. Near X they have no splitting that is linear in k, or one with a coefficient under 0.05 eV Å.", "The remaining notes are on the crystal's structure and ground state.", "In r²SCAN, a gap as narrow as this crystal's is often half the real one, or less."]}, "run_times": {"this_property": ["r²SCAN+SOC single point with band energies (4 atoms, 6×6×6 k-mesh, with a search for the band edges over many further k-points): 18 s on 4 vCPUs (AMD EPYC)."]}}